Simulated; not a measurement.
{"formula": "FeNbO4", "space_group": "C2/m", "property": "altermagnetism and spin splitting", "method": {"name": "r²SCAN+U (U = 2.5 eV on Fe)", "program": "dft", "known_error": "Its classing of a given order agreed with a second analysis for all 137 antiferromagnets in our tests, so it is as sure as the calculated order and structure."}, "notes": ["In the calculated order, spins are opposed in half of the Fe–Fe pairs at 3.13 Å and in all at 3.84 Å. The real crystal's pattern can be another.", "The remaining notes are on the crystal's structure and ground state.", "In our tests on oxides, the gap in r²SCAN with a U missed measured ones by 0.5 eV on average, and was about as often too wide as too narrow.", "r²SCAN+U can choose the wrong magnetic order, or give one to a crystal that really has none."], "structure": {"cell": {"a": 12.549, "b": 3.838, "c": 6.694, "beta": 107.54}, "sites": [["Fe", "4i", 0.1985, 0, 0.3103], ["Nb", "4i", 0.1032, 0, 0.7279], ["O", "4i", 0.054, 0, 0.3657], ["O", "4i", 0.137, 0, 0.0091], ["O", "4i", 0.2568, 0, 0.6472], ["O", "4i", 0.3651, 0, 0.2988]], "relaxed_in": "r²SCAN+U (U = 2.5 eV on Fe)", "starting_structure": "a calculated one from the Materials Project"}, "values": {"is_altermagnet": false, "largest_spin_moment_within_a_sphere_μB": 3.93}, "ground_state": {"method": "r²SCAN+U", "program": "dft", "energy_above_hull_meV_per_atom": 0, "magnetic_order": "antiferromagnetic"}, "notes_on_the_results": {"notes": ["It isn't an altermagnet, since a translation takes one spin's atoms to the other's, which makes the two spins' bands the same at every k-point. None of the orders that were searched is one."]}}